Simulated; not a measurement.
{"molecule": "MnI(CO)3", "what": "The cross section and rate for the ionisation of tricarbonyliodomanganese by electrons, with its polarisability, in the gas", "formula": "C3IMnO3", "ligands": {"CO": "carbonyl"}, "about": "Each species is calculated as one molecule in vacuum, in its lowest form found. Molecules are chosen to fill series, and some have never been made.", "series": ["The ions of MI(CO)3, in the gas", "The ions of Mn(CO)3X, in the gas", "The ions of MnI(CO)ₙ, in the gas"], "method": {"structure": "The lowest form found of the neutral, a singlet, from starts that the learned potential OrbMol-v2 proposed. It was relaxed in ωB97X-D3(BJ), in PySCF.", "cross_section": "The binary-encounter-Bethe (BEB) model of Kim and Rudd (Phys. Rev. A 50, 3954), a formula with no fitted constant, on the binding and kinetic energies of Hartree–Fock orbitals from PySCF 2.15.1. Those are in def2-TZVP. The level with the largest share (83%) of the orbital that ωB97X-D3(BJ)'s ion lacks is moved to ωB97M-V's vertical ionisation energy, as is any that lies above that, and the others keep Hartree–Fock's energies, which are often too deep. The rates depend strongly on those levels, so they're rougher than the peak. It's the total over all the ions that a collision gives, but leaves out excitation followed by autoionisation. Orbitals of like energies are listed together. Atoms beyond Ne have that basis uncontracted, and SBKJC core potentials, after Huo and Kim (Chem. Phys. Lett. 319, 576). Ionisation from those cores is left out.", "on_G₀W₀'s_levels": "The same sum, on ωB97X-D3(BJ)'s orbitals in that basis, with their binding energies from PySCF's G₀W₀ (density-fitted, by analytic continuation), and with no level moved. Each estimates a band of the photoelectron spectrum, without spin–orbit coupling, though beyond about 20 eV a real band often breaks up into satellites. Levels that DFT puts deeper than 40 eV only keep DFT's energies, and are marked so. A level's make-up is Löwdin's, in the free atoms' orbitals.", "dipole_and_polarisability": "ωB97M-V without its VV10 term, in PySCF, with all electrons in x2c-TZVPPall and diffuse functions. The polarisability is the electronic part alone, from the dipole in small static fields."}, "checks_against_measurements": ["On 1 measured peak cross section of a transition metal's compound, BEB on Hartree–Fock's levels is off by 0.30 Å² (2.0%), but that is too few to judge. BEB on G₀W₀'s levels is off by 9.7%.", "The rates, and the cross sections away from the peak, aren't checked.", "On 23 measured first photoelectron bands of transition metals' compounds (mostly closed shells), G₀W₀ is off by a mean of 0.25 eV (2.6%) and at most 0.7 eV, which passes the limit of 5% that was set beforehand. Their deeper levels aren't checked.", "On 16 measured polarisabilities (of hydrides, halides, three metallocenes and OsO4), ωB97M-V is off by a mean of 0.31 Å³ (3.6%), which passes the limit of 6% that was set beforehand, as do its trends. It had no case like this one, so this counts as unchecked."], "doubts": ["Some of these results are doubtful; see the notes after them."], "vertical_ionisation_energy_eV": {"ωB97M-V": 8.96, "PBE0-D3(BJ)": 8.93, "r²SCAN-D4": 9.01, "B2GP-PLYP-D3(BJ)": 9.62, "CCSD(T)": 9.08}, "Hartree–Fock_orbitals_[binding_eV,kinetic_eV,electrons]": [[9.7, 18.0, 4], [10.0, 42.8, 2], [12.6, 134.4, 4, "moved to the ionisation energy"], [12.7, 98.0, 2], [17.3, 57.3, 4], [18.1, 54.3, 6], [18.6, 52.7, 6], [19.9, 51.6, 2], [22.6, 71.5, 4], [23.2, 42.8, 2], [23.7, 30.0, 2], [41.9, 77.8, 6], [68.2, 93.1, 6], [105.9, 50.9, 2], [310.3, 436.1, 6], [562.9, 794.4, 6]], "BEB_cross_section_Å²": {"10 eV": 0.228, "12 eV": 1.48, "15 eV": 3.25, "20 eV": 5.78, "30 eV": 10.3, "50 eV": 14.4, "70 eV": 15.5, "100 eV": 15.5, "200 eV": 13.0, "500 eV": 8.1, "1000 eV": 5.04}, "its_peak": {"eV": 84, "Å²": 15.7}, "BEB_rate_coefficient_for_Maxwellian_electrons_m³_per_s": {"kT = 2 eV": {"value": 6.4e-16, "with_the_methods'_highest_and_lowest_ionisation_energies": [5.8e-16, 6.4e-16]}, "kT = 3 eV": {"value": 4.3e-15, "with_the_methods'_highest_and_lowest_ionisation_energies": [4e-15, 4.3e-15]}, "kT = 5 eV": {"value": 2.4e-14, "with_the_methods'_highest_and_lowest_ionisation_energies": [2.3e-14, 2.4e-14]}, "kT = 10 eV": {"value": 1.1e-13, "with_the_methods'_highest_and_lowest_ionisation_energies": [1.1e-13, 1.1e-13]}}, "on_G₀W₀'s_levels": {"G₀W₀_levels_[binding_eV,kinetic_eV,electrons,make-up]": [[9.2, 66.0, 2, "44% I 5p, 30% Mn 3d"], [9.3, 49.7, 4, "66% I 5p, 23% Mn 3d"], [9.8, 102.4, 4, "62% Mn 3d, 24% I 5p"], [10.9, 71.3, 2, "49% I 5p, 42% Mn 3d"], [15.2, 64.6, 4, "30% O 2p, 28% C 2s"], [16.4, 55.3, 8, "63% O 2p, 28% C 2p"], [16.7, 53.2, 4, "57% O 2p, 34% C 2p"], [17.2, 55.1, 2, "49% O 2p, 28% C 2p"], [19.4, 72.0, 4, "54% O 2p, 20% O 2s"], [19.9, 57.4, 2, "30% C 2s, 29% O 2p"], [20.6, 12.1, 2, "89% I 5s"], [35.4, 78.9, 6, "57% O 2s"], [59.3, 93.0, 6, "99% Mn 3p", "DFT's"], [91.9, 50.7, 2, "95% Mn 3s", "DFT's"], [283.6, 435.3, 6, "99% C 1s", "DFT's"], [525.9, 793.7, 6, "100% O 1s", "DFT's"]], "BEB_cross_section_Å²": {"10 eV": 0.259, "12 eV": 1.26, "15 eV": 2.74, "20 eV": 5.64, "30 eV": 10.8, "50 eV": 15.4, "70 eV": 16.8, "100 eV": 17.0, "200 eV": 14.4, "500 eV": 8.93, "1000 eV": 5.55}, "its_peak": {"eV": 87, "Å²": 17.1}, "BEB_rate_coefficient_for_Maxwellian_electrons_m³_per_s": {"kT = 2 eV": 5.6e-16, "kT = 3 eV": 3.9e-15, "kT = 5 eV": 2.3e-14, "kT = 10 eV": 1.1e-13}, "agreement": "Its first level, at 9.23 eV, is 3% above ωB97M-V's vertical ionisation energy without its spin–orbit shift. Its peak is 9% above that on Hartree–Fock's levels, and its rate at kT = 3 eV is 9% below theirs."}, "in_ωB97M-V": {"dipole_moment_D": 1.55, "mean_polarisability_Å³": 16.7}, "atoms_in_ωB97X-D3(BJ)_Å": "Mn 0.000 0.000 0.000; I -0.279 -1.728 -1.687; C -1.321 1.014 0.721; O -2.162 1.639 1.161; C 0.727 -0.277 1.638; O 1.188 -0.470 2.659; C 1.037 1.465 -0.252; O 1.694 2.376 -0.430", "notes_on_the_results": {"doubts": ["The double hybrid lies 0.61 eV outside the other functionals' range for the vertical ionisation energy. Either side may be wrong, as where one determinant describes a species badly.", "The quintet of MnI(CO)3 lies too close to its singlet to be sure of its spin."]}, "run_times": ["ωB97X-D3(BJ) relaxations of a neutral species, with its vibrations, and its single points in four functionals and with spin–orbit coupling, and its ions at that structure, its Hartree–Fock orbitals and its dipole in small fields, in PySCF (8 atoms): 4,611 s on 8 vCPUs (AMD EPYC).", "a repeat of a neutral's Hartree–Fock orbitals, in PySCF (8 atoms): 40 s on 16 vCPUs (AMD EPYC).", "ωB97X-D3(BJ) single points of a neutral and its cation, with the neutral's Hartree–Fock orbitals and G0W0 levels, in PySCF (8 atoms): 164 s on 8 vCPUs (AMD EPYC)."]}